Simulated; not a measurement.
{"fragment": "tmm", "formula": "C4H6", "abbreviations": {"tmm": "trimethylenemethane, C4H6"}, "face": "Mo(111)", "about": "Part of a network of reactions for the thermal atomic layer deposition of Mo on itself. The slab was cut from the crystal at rev-vdW-DF2's lattice (a = 3.149 Å), and is 9.7 Å thick, with its lowest 50% of atoms held. In rev-vdW-DF2 its surface energy is 8% above that of the lowest face that was tried, (110). In rev-vdW-DF2's tests of this slab with Cl, CO and an adatom, a finer k-mesh than the energies' moved an energy of adsorption by up to 0.03 eV (1.5%), a wider cell (where the site was the same) by 0.010 eV (0.6%), and more held layers by 0.06 eV (3.7%), where the percentages are of those energies' mean size.", "method": "Plane-wave PAW DFT. rev-vdW-DF2 made the structures and vibrations, from starts that learned potentials proposed, and r²SCAN+rVV10, optB88-vdW and RPBE are single points on those structures. optB88-vdW is close kin to rev-vdW-DF2, so their agreement shows little, and RPBE has no dispersion, so it binds large fragments too weakly. A star marks what is adsorbed. Each fragment is alone in its cell on a clean face, where a film that grows is crowded and rough. Energies are electronic, with no zero-point energy unless they say so. The slab is Mo84, with its lowest 42 atoms held, in a cell of 1.20 nm² by 25 Å, with a dipole correction. Its k-mesh is 2×2 shifted for structures and 3×3 shifted for energies, which are extrapolated from a Gaussian smearing of 0.2 eV. Each energy had a search for lower electronic states. rev-vdW-DF2's also tested for a magnet, and the other methods have spin only where it found one. Free molecules and solids were relaxed in rev-vdW-DF2 too, in cells and meshes of their own, and each method has one cutoff for them and the slab. Atoms count as bonded within 1.22 times the sum of their covalent radii plus 0.1 Å, and hollows of different stacking aren't told apart. Wavenumbers are with the slab held still, so by the reduced mass the stretch of a bond to one of its atoms is too low, by up to about half where that atom is much the lighter.", "search": "The learned potential PET-MAD relaxed 112 starts, which were made by docking it at random sites. It then tried 64 changes to the lowest. Another learned potential relaxed 144 more starts. DFT relaxed 2 of the proposed structures.", "known_errors": ["Against 9 binding energies of H, O and small molecules on Ru, Rh and Ir, derived from measurements, the mean absolute error was 0.33 eV (29% of the mean size) in rev-vdW-DF2, 0.49 (43%) in r²SCAN+rVV10, 0.33 (29%) in optB88-vdW and 0.29 (25%) in RPBE. In rev-vdW-DF2, all of them were too strong. RPBE's error is mostly that of NH₃ and two alkanes, which it binds too weakly or not at all. In rev-vdW-DF2, 7 differences between them of over 0.2 eV (0.61 on average) were 25% off, and 100% had the right sign. So rev-vdW-DF2 missed our pass mark (0.2 eV and 25%, with differences under 50% off and 85% right in sign). Trends between faces are barely tested. No measured case had a halogen, a precursor or a large ligand, or was on Mo or a compound.", "A random 75 early fragments were searched again, about three times as hard and from another seed. In rev-vdW-DF2 that found a state over 0.1 eV lower (3% of a mean formation energy) in 6 of them, by at most 0.8 eV. The larger ones among them had had about 50 to 65 starts on PET-MAD, where later ones have 112."], "first_starts_that_became_something_else_on_PET-MAD": {"cyclo[C(CH2)CH2CH2]*": 6}, "formation_energy_eV": {"reaction": "4 CH4(g) → tmm* + 5 H2(g)", "rev-vdW-DF2": 2.23, "r²SCAN+rVV10": 2.46, "optB88-vdW": 2.21, "RPBE": 3.68, "range": "1.47 eV, 56% of their mean size (0.25 eV without RPBE)", "signs": "agree"}, "in_rev-vdW-DF2": {"bonded": "C to 1 Mo (×3); C to 2 Mo", "bonds_to_the_slab_Å": {"C1–Mo(s)": [2.23], "C4–Mo(s)": [2.64], "C5–Mo(s)": [2.31, 2.43], "C8–Mo(s)": [2.23]}, "own_bonds_Å": {"C1–C4": 1.45, "C4–C5": 1.46, "C4–C8": 1.45}, "bader_charge_e": -0.93, "bader_charges_e": {"C1": -0.29, "C4": -0.05, "C5": -0.38, "C8": -0.29}, "work_function_eV": {"clean": 4.27, "with_it": 4.03}, "d_band_centre_of_the_bonded_atoms_when_clean_eV": -0.12, "largest_move_of_a_slab_atom_Å": 0.13, "wavenumbers_cm-1": "73 119 131 276 313 350 442 444 498 548 569 658 773 821 847 939 991 1004 1044 1277 1297 1377 1402 1403 2849 2919 2922 2927 3035 3037", "poses_and_their_eV_above_it_on_the_structures_mesh": [["C to 2 Mo (×3); C to 1 Mo", -0.01], ["C to 1 Mo (×3); C to 2 Mo", 0.0]], "structure_Å": "C1 0.00 0.00 2.14; H2 -0.18 1.02 2.53; H3 -0.62 -0.76 2.63; C4 1.40 -0.33 1.97; C5 2.33 0.75 1.64; H6 1.97 1.73 1.99; H7 3.36 0.53 1.99; C8 1.92 -1.66 2.14; H9 2.96 -1.69 2.53; H10 1.26 -2.39 2.63; Mo(s) -0.82 0.46 0.11; Mo(s) 1.74 0.07 -0.62; Mo(s) 3.42 2.01 0.04; Mo(s) 2.49 -2.40 0.11"}, "run_times": ["a search for a fragment's poses with the learned potential PET-MAD (94 atoms): 404 s on 16 vCPUs (AMD EPYC).", "relaxations with a learned potential, and not DFT (94 atoms): 19 s on one shared H100.", "rev-vdW-DF2 relaxation of a slab, 3 runs (84 to 94 atoms): 71 to 177 s each on 16 vCPUs (AMD EPYC, Intel Xeon).", "rev-vdW-DF2 single point on a slab, with a search for lower electronic states, 4 runs (84 to 94 atoms): 55 to 1,162 s each on 16 vCPUs (AMD EPYC, Intel Xeon).", "r²SCAN+rVV10 single point on a slab, with a search for lower electronic states, 2 runs (84 to 94 atoms): 183 to 275 s each on 16 vCPUs (AMD EPYC).", "optB88-vdW single point on a slab, with a search for lower electronic states, 2 runs (84 to 94 atoms): 81 to 100 s each on 16 vCPUs (AMD EPYC, Intel Xeon).", "RPBE single point on a slab, with a search for lower electronic states, 2 runs (84 to 94 atoms): 155 to 168 s each on 16 vCPUs (Intel Xeon).", "rev-vdW-DF2 force constants of an adsorbate by finite differences in the DFT code, 2 runs (94 atoms): 651 to 1,239 s each on 16 vCPUs (AMD EPYC)."]}